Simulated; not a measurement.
{"formula": "Mg2Ni", "space_group": "I4/mcm", "property": "core-level shift in X-ray photoemission", "of": {"line": "Mg 2p", "reference": "magnesium, in space group 194"}, "method": {"name": "r²SCAN without spin–orbit coupling, with a core electron lifted to the Fermi level on one atom in a supercell of 24 atoms, and the valence electrons relaxed (ΔSCF). Our own script subtracts the reference crystal's result", "program": "VASP 6.6.1", "known_error": "In our tests on 43 lines of metals it missed the measured shifts by 0.3 eV on average, and Pd's and Pt's in intermetallics were about 0.6 too high."}, "notes": ["A positive shift is a higher binding energy than the reference's. The initial-state part is from the level's depth in the ground state, and the screening part is positive where the hole is screened less well than in the reference. Satellites, vibrations and surfaces are left out.", "The level's depth is from the crystal's own cell, and the screening part from two runs of the supercell with the same settings, with the hole and without. There the hole's atom is a species of its own, and the others may have softer PAW files.", "The reference was calculated at its measured structure."], "values": {"binding_energy_from_the_fermi_level_eV": 48.78, "binding_energy_shift_eV": -0.72, "initial_state_part_eV": -0.93, "screening_part_eV": 0.21, "counted_from": "the Fermi level", "reference_counted_from": "the Fermi level"}, "structure": {"cell": {"a": 6.174, "c": 5.288}, "sites": [["Mg", "8h", 0.1763, 0.6763, 0], ["Ni", "4a", 0, 0, 0.25]], "relaxed_in": "r²SCAN", "starting_structure": "a calculated one from the Alexandria database"}, "ground_state": {"method": "r²SCAN", "program": "our DFT code", "energy_above_hull_meV_per_atom": 0, "magnetic_order": "none"}, "run_times": {"this_property": ["VASP, r²SCAN ground state with its core levels, 2 runs: 19 s (2 atoms, 5,733 k-points) and 62 s (6 atoms, 864 k-points) on 16 vCPUs (AMD EPYC).", "VASP, r²SCAN ΔSCF core-level binding energy from a ground state and a core-hole run, 2 runs: 2.1 min (36 atoms, 48 k-points) and 3.9 min (24 atoms, 75 k-points) on 16 vCPUs (AMD EPYC).", "Together these used 2.0 vCPU-hours.", "Its runs, timed or not, include those on its reference."]}}